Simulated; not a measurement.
{"formula": "Rb3La2NdS6", "space_group": "C2/m", "property": "relaxed structure and formation energy", "method": {"name": "r²SCAN+rVV10", "program": "our DFT code"}, "notes": ["A learned potential took the relaxation's first steps, and DFT finished it. No distortion of lower symmetry was looked for, except any that an order of spins or orbitals brings, so the crystal may be unstable against one.", "The hull is built from a list of measured and predicted phases of these elements, in the same method. Most of those were relaxed by a learned potential and then loosely by DFT, which in a few left the potential's cell as it was.", "A label such as Rb1 counts that element's sites, in the structure's order.", "The formation energy is relative to bcc Rb, double hcp La, double hcp Nd and orthorhombic S₈.", "Our list of phases has no other structure of this formula, so none was compared.", "Nd is calculated as trivalent, with its 4f electrons held in the core, so their moment and levels are left out. Its PAW file is pslibrary's, regenerated with an added f projector that was set by agreement with VASP.", "Holding 4f in the core leaves false steps in formation energy from one lanthanide to the next. The energy above the hull mostly cancels these steps. A frozen 4f shell overstates the lanthanides' contraction. In our r²SCAN tests against measured cells, insulators' volumes were typically 2% too large with Pr or Nd and 1 to 2% too small with Dy to Tm, against 0.5% too large with Y, La or Lu.", "The gap in r²SCAN+rVV10 is usually too narrow, but the 4f levels that are left out, above all Pr's and Tb's, can really lie inside a wide gap, and make the real one narrower still."], "values": {"formation_energy_eV_per_atom": -2.171, "energy_above_hull_meV_per_atom": 1, "band_gap_eV": 2.8, "gap_is_direct": false, "least_direct_gap_eV": 2.96, "density_g_per_cm3": 4.03, "volume_Å3_per_atom": 29.91, "magnetic_order_without_4f_moments": "none", "dimensions_of_bonding": 3, "is_polar": false, "nearest_neighbours_Å": {"Nd–S": 2.87, "La–S": 2.91, "Rb–S": 3.34}, "neighbours": {"Rb1": "6 S (4 at 3.34 and 2 at 3.37 Å) [RbS₆ octahedron, angles 78 to 102°]", "Rb2": "6 S (4 at 3.34 and 2 at 3.37 Å) [RbS₆ octahedron, angles 78 to 101°]", "La": "6 S at 2.91 Å [LaS₆ octahedron, angles 84 to 95°]", "Nd": "6 S at 2.87 Å [NdS₆ octahedron, angles 86 to 94°]", "S1": "1 Nd at 2.87 Å, 2 La at 2.91 Å and 3 Rb (2 at 3.34 and 1 at 3.37 Å)", "S2": "1 Nd at 2.87 Å, 2 La at 2.91 Å and 3 Rb (2 at 3.34 and 1 at 3.37 Å)"}, "lowest_mixture_of_other_formulas": [{"formula": "RbLaS2", "space_group": "R-3m", "share_of_atoms": 0.667, "formation_energy_eV_per_atom": -2.191, "structure_is_from": "the Materials Project"}, {"formula": "RbNdS2", "space_group": "R-3m", "share_of_atoms": 0.333, "formation_energy_eV_per_atom": -2.133, "structure_is_from": "the Materials Project"}], "energy_above_that_mixture_meV_per_atom": 1}, "structure": {"cell": {"a": 7.38, "b": 12.783, "c": 7.998, "beta": 107.92}, "sites": [["Rb", "2a", 0, 0, 0], ["Rb", "4g", 0, 0.3331, 0], ["La", "4h", 0, 0.1666, 0.5], ["Nd", "2d", 0, 0.5, 0.5], ["S", "4i", 0.2377, 0, 0.7007], ["S", "8j", 0.2315, 0.3353, 0.7007]], "relaxed_in": "r²SCAN+rVV10", "before_relaxation": {"source": "a calculated one from the Alexandria database", "space_group": "C2/m", "cell": {"a": 7.434, "b": 12.875, "c": 8.088, "beta": 107.84}, "sites": [["Rb", "2a", 0, 0, 0], ["Rb", "4g", 0, 0.3333, 0], ["La", "4h", 0, 0.1666, 0.5], ["Nd", "2d", 0, 0.5, 0.5], ["S", "4i", 0.2361, 0, 0.6973], ["S", "8j", 0.2306, 0.3352, 0.6974]]}}, "notes_on_the_results": {"notes": ["Through its 6 S, La shares edges with 3 La and 3 Nd. Through its 6 S, Nd shares edges with 6 La. That count leaves out Rb.", "No moments survive from a start with parallel spins.", "The band gap is indirect, from Γ to the zone-boundary point k = (0, 1, 0). The least direct gap lies at a point near k = (0.51, 0.35, −0.48). Here k is in the reciprocal axes of the conventional cell."], "on_the_method": {"known_error": "On compounds with a large volume per atom in our tests, it missed measured formation enthalpies by 0.06 eV per atom and volumes by 1.7% on average. Its competing phases and elements may have used any of our builds. Put on one zero, their energies agreed within 0.13 meV per atom in nine of ten, but about one magnetic run in fifty ended in another state."}}, "run_times": {"relaxation_and_ground_state": ["The learned potential PET-OMat, first guess at the structure, which DFT may not use (12 atoms): 6 s on 4 vCPUs (AMD EPYC).", "Our DFT code, r²SCAN+rVV10 single point (12 atoms, 3×3×3 k-mesh, spin-polarised): 21 s on 4 vCPUs (Intel Xeon).", "Our DFT code, r²SCAN+rVV10 single point (12 atoms, 108 k-points): 16 s on 16 vCPUs (Intel Xeon).", "Our DFT code, r²SCAN+rVV10 relaxation (12 atoms, 3×3×3 k-mesh, 5 steps): 8 s on 16 vCPUs (Intel Xeon).", "Our DFT code, r²SCAN+rVV10 single point with band energies, 3 runs (12 atoms, 3×3×3 k-mesh): from 8 s (bands at 69 k-points) to 8 s (bands at 45 k-points) on 16 vCPUs (Intel Xeon), summing to 24 s.", "Together these used 15 vCPU-minutes."]}}